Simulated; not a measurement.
{"formula": "CuS2O5", "space_group": "C2/c", "property": "band gap", "method": {"name": "HSE06, without phonons or spin–orbit coupling", "program": "dft", "known_error": "In our tests on nine magnetic oxides of copper, HSE06's gap was always wider than the measured one, by 1.4 eV on average."}, "notes": ["Whether the gap is direct is judged in the zone of the magnetic cell, which is twice as large as the crystal's primitive cell and folds its bands.", "Excitations within a partly filled d shell can absorb light far below this gap.", "The remaining notes are on the crystal's structure and ground state.", "r²SCAN binds monovalent Cu in oxides too weakly against divalent Cu and the metal, by about 0.1 eV for each Cu atom in our test against measurement. So it makes Cu₂O unstable against CuO and Cu, though the real one is stable.", "r²SCAN+rVV10 can choose the wrong magnetic order, or give one to a crystal that really has none."], "values": {"band_gap_eV": 3.12, "gap_type": "indirect", "least_direct_gap_eV": 3.16, "sizes_of_the_largest_moments_within_atomic_spheres_μB": {"Cu": 0.72}}, "structure": {"cell": {"a": 12.43, "b": 4.637, "c": 8.043, "beta": 111.8}, "sites": [["Cu", "4a", 0, 0, 0], ["S", "8f", 0.1296, 0.4165, 0.3261], ["O", "4e", 0, 0.5991, 0.25], ["O", "8f", 0.1211, 0.2383, 0.4763], ["O", "8f", 0.1217, 0.2245, 0.1729]], "relaxed_in": "r²SCAN+rVV10", "starting_structure": "a calculated one from the Open Quantum Materials Database"}, "ground_state": {"method": "r²SCAN+rVV10", "program": "dft", "energy_above_hull_meV_per_atom": 101, "band_gap_eV": 1.32, "magnetic_order": "antiferromagnetic"}, "run_times": {"this_property": ["HSE06 single point with band energies (32 atoms, 18 k-points, bands at 8 k-points, spin-polarised): 62 s on 16 vCPUs (AMD EPYC)."]}}